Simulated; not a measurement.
{"fragment": "CHCHCCHCHCHC", "formula": "C7H5", "face": "NiSi(010)", "about": "Part of a network of reactions for the thermal atomic layer deposition of NiSi on itself. The slab was cut from the crystal at rev-vdW-DF2's lattice (a = 5.156, b = 3.364, c = 5.600 Å), and is 6.7 Å thick, with its lowest 40% of atoms held and Ni and Si outermost. In rev-vdW-DF2 its surface energy is 16% above that of the lowest face that was tried, (111), at chemical potentials midway between those of the film's equilibria with its two neighbouring solids. In rev-vdW-DF2's tests of this slab with Cl, CO and an adatom, a finer k-mesh than the energies' moved an energy of adsorption by up to 0.01 eV (0.9%), a wider cell (where the site was the same) by 0.05 eV (3.9%), and more held layers by 0.03 eV (2.3%), where the percentages are of those energies' mean size. Large adsorbates in the wide cell also shift the top atoms sideways, by up to 0.5 Å, which those tests don't cover. ", "method": "Plane-wave PAW DFT. rev-vdW-DF2 made the structures and vibrations, from starts that learned potentials proposed, and r²SCAN+rVV10, optB88-vdW and RPBE are single points on those structures. optB88-vdW is close kin to rev-vdW-DF2, so their agreement shows little, and RPBE has no dispersion, so it binds large fragments too weakly. A star marks what is adsorbed. Each fragment is alone in its cell on a clean face, where a film that grows is crowded and rough. Energies are electronic, with no zero-point energy unless they say so. The slab is Ni40Si40, with its lowest 32 atoms held, in a cell of 1.16 nm² by 22.5 Å, with a dipole correction. Its k-mesh is 2×2 shifted for structures and 3×3 shifted for energies, which are extrapolated from a Gaussian smearing of 0.2 eV. Each energy had a search for lower electronic states. rev-vdW-DF2's also tested for a magnet, and the other methods have spin only where it found one. Free molecules and solids were relaxed in rev-vdW-DF2 too, in cells and meshes of their own, and each method has one cutoff for them and the slab. Atoms count as bonded within 1.22 times the sum of their covalent radii plus 0.1 Å, and hollows of different stacking aren't told apart. Wavenumbers are with the slab held still, so by the reduced mass the stretch of a bond to one of its atoms is too low, by up to about half where that atom is much the lighter.", "search": "The learned potential PET-MAD relaxed 112 starts, which were made by docking it at random sites. It then tried 96 changes to the lowest. Another learned potential relaxed 144 more starts. DFT relaxed 3 of the proposed structures.", "known_errors": ["Against 9 binding energies of H, O and small molecules on Ru, Rh and Ir, derived from measurements, the mean absolute error was 0.33 eV (29% of the mean size) in rev-vdW-DF2, 0.49 (43%) in r²SCAN+rVV10, 0.33 (29%) in optB88-vdW and 0.29 (25%) in RPBE. In rev-vdW-DF2, all of them were too strong. RPBE's error is mostly that of NH₃ and two alkanes, which it binds too weakly or not at all. In rev-vdW-DF2, 7 differences between them of over 0.2 eV (0.61 on average) were 25% off, and 100% had the right sign. So rev-vdW-DF2 missed our pass mark (0.2 eV and 25%, with differences under 50% off and 85% right in sign). Trends between faces are barely tested. No measured case had a halogen, a precursor or a large ligand, or was on Mo or a compound.", "A random 75 early fragments were searched again, about three times as hard and from another seed. In rev-vdW-DF2 that found a state over 0.1 eV lower (3% of a mean formation energy) in 6 of them, by at most 0.8 eV. The larger ones among them had had about 50 to 65 starts on PET-MAD, where later ones have 112."], "first_starts_that_became_something_else_on_PET-MAD": {"cyclo[C(CHCH)CCHCHCH]*": 6, "cyclo[CCH(CHCHC)CHCH]*": 4, "cyclo[C(CHCHCHC)CHCH]*": 4, "cyclo[CCHCH(CHC)CHCH]*": 2, "others": 7}, "formation_energy_eV": {"reaction": "7 CH4(g) → CHCHCCHCHCHC* + 11.5 H2(g)", "rev-vdW-DF2": 6.48, "r²SCAN+rVV10": 7.15, "optB88-vdW": 6.49, "RPBE": 8.87, "range": "2.39 eV, 33% of their mean size (0.67 eV without RPBE)", "signs": "agree"}, "in_rev-vdW-DF2": {"bonded": "C to 2 Si; C to 1 Ni (×4); C to 1 Ni and 1 Si (×2)", "bonds_to_the_slab_Å": {"C1–Si(s)": [1.85, 1.85], "C2–Ni(s)": [2.07], "C4–Ni(s)": [2.12], "C6–Ni(s)": [2.21], "C8–Si(s)": [1.9], "C8–Ni(s)": [2.08], "C9–Ni(s)": [2.11], "C11–Si(s)": [1.91], "C11–Ni(s)": [2.21]}, "own_bonds_Å": {"C1–C2": 1.43, "C2–C4": 1.42, "C4–C6": 1.43, "C6–C8": 1.43, "C8–C9": 1.45, "C9–C11": 1.42}, "bader_charge_e": -3.19, "bader_charges_e": {"C1": -1.51, "C2": -0.08, "C4": -0.09, "C6": -0.1, "C8": -0.73, "C9": -0.09, "C11": -0.81}, "work_function_eV": {"clean": 5.01, "with_it": 4.21}, "d_band_centre_of_the_bonded_atoms_when_clean_eV": -1.77, "largest_move_of_a_slab_atom_Å": 1.06, "wavenumbers_cm-1": "177 230 258 276 311 336 401 413 449 495 514 541 588 688 763 784 837 858 887 912 978 1029 1111 1180 1206 1229 1232 1357 1377 1425 1434 2983 2999 3001 3027 3079", "poses_and_their_eV_above_it_on_the_structures_mesh": [["C to 2 Si; C to 1 Ni (×4); C to 1 Ni and 1 Si (×2)", 0.0], ["C to 2 Si (×2); C to 1 Ni (×4); C to 1 Ni and 1 Si", 0.11]], "structure_Å": "C1 0.00 0.00 0.84; C2 1.01 0.48 1.73; H3 0.95 1.51 2.11; C4 2.08 -0.32 2.20; H5 2.81 0.14 2.86; C6 2.19 -1.73 2.01; H7 2.97 -2.23 2.60; C8 1.21 -2.58 1.38; C9 1.18 -3.99 1.72; H10 1.81 -4.32 2.56; C11 0.15 -4.84 1.24; H12 -0.07 -5.71 1.89; Si(s) -0.21 -1.79 0.42; Si(s) -1.31 1.00 0.00; Ni(s) 2.31 0.17 0.15; Ni(s) 2.78 -2.50 0.02; Ni(s) 2.00 -5.01 0.06; Si(s) -1.23 -4.31 0.04"}, "notes_on_the_results": {"doubts": ["It moves an atom of the slab by 1.06 Å, so it doesn't simply lie on the face as that was cut."]}, "run_times": ["a search for a fragment's poses with the learned potential PET-MAD (92 atoms): 782 s on 16 vCPUs (Intel Xeon).", "relaxations with a learned potential, and not DFT (92 atoms): 33 s on one shared H100.", "rev-vdW-DF2 relaxation of a slab, 4 runs (80 to 92 atoms): 40 to 178 s each on 16 vCPUs (AMD EPYC, Intel Xeon).", "rev-vdW-DF2 single point on a slab, with a search for lower electronic states, 3 runs (80 to 92 atoms): 25 to 426 s each on 16 vCPUs (AMD EPYC, Intel Xeon).", "r²SCAN+rVV10 single point on a slab, with a search for lower electronic states, 2 runs (80 to 92 atoms): 149 to 243 s each on 16 vCPUs (AMD EPYC, Intel Xeon).", "optB88-vdW single point on a slab, with a search for lower electronic states, 2 runs (80 to 92 atoms): 48 to 107 s each on 16 vCPUs (Intel Xeon).", "RPBE single point on a slab, with a search for lower electronic states, 2 runs (80 to 92 atoms): 28 to 50 s each on 16 vCPUs (AMD EPYC).", "rev-vdW-DF2 force constants of an adsorbate by finite differences in the DFT code, 2 runs (92 atoms): 951 to 1,830 s each on 16 vCPUs (Intel Xeon)."]}